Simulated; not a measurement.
{"formula": "Cs5Re2N6", "space_group": "C2/c", "property": "relaxed structure and formation energy", "method": {"name": "r²SCAN+rVV10", "program": "our DFT code", "known_error": "On compounds with a large volume per atom in our tests, it missed measured formation enthalpies by 0.06 eV per atom and volumes by 1.7% on average. Its competing phases and elements may have used any of our builds. Put on one zero, their energies agreed within 0.13 meV per atom in nine of ten, but about one magnetic run in fifty ended in another state."}, "notes": ["The values with spin–orbit coupling rest on a further run, with no atom moved and the spins started along c. All the others leave it out. In our tests on six compounds, our DFT code and VASP differed by 0.01 eV per atom on average in the coupling's effect on the formation energy.", "In our tests the cohesive energies of 22 transition metals missed by 0.4 eV per atom on average, and a compound carries its elements' errors in proportion.", "A label such as Cs1 counts that element's sites, in the structure's order.", "The formation energy is relative to bcc Cs, hcp Re and N₂ molecules.", "Its gap is called direct or indirect in the zone of the magnetic cell, which is twice as large as the crystal's primitive cell and folds its bands.", "r²SCAN+rVV10 can choose the wrong magnetic order, or give one to a crystal that really has none."], "caution": "Some of these results are doubtful; see the notes after them.", "values": {"formation_energy_eV_per_atom": -0.464, "energy_above_hull_meV_per_atom": 41, "cohesive_energy_eV_per_atom": 4.21, "band_gap_eV": 0.9, "gap_is_direct": false, "least_direct_gap_eV": 0.94, "density_g_per_cm3": 5.77, "volume_Å3_per_atom": 24.83, "magnetic_order": "antiferromagnetic", "kind_of_order_is_decided_in_this_method": true, "net_moment_μB_per_formula_unit": 0.0, "formation_energy_with_spin_orbit_eV_per_atom": -0.453, "band_gap_with_spin_orbit_eV": 0.89, "dimensions_of_bonding": 3, "is_polar": false, "nearest_neighbours_Å": {"Re–N": 1.77, "Cs–N": 3.03}, "neighbours": {"Cs1": "4 N (2 at 3.07 and 2 at 3.12 Å) [CsN₄, with angles of 80, 85, 107 and 165°]", "Cs2": "7 N at 3.04 to 3.81 Å, 4 Cs at 3.58 to 3.98 Å and 1 Re at 3.70 Å [2 more N at 4.27 to 4.28 Å]", "Cs3": "6 N at 3.03 to 3.48 Å", "Re": "4 N (2 at 1.77, 1 at 1.94 and 1 at 1.95 Å) and 1 Re at 2.75 Å [ReN₄ tetrahedron, uneven bonds, angles 90 to 114°]", "N1": "1 Re at 1.77 Å and 5 Cs at 3.03 to 3.43 Å", "N2": "1 Re at 1.77 Å and 6 Cs at 3.07 to 3.48 Å", "N3": "2 Re at 1.94 and 1.95 Å (90° apart) and 4 Cs (3 at 3.04 to 3.14 and 1 at 3.81 Å)"}, "shortest_distances_of_other_pairs_Å": {"Cs–Re": 3.69}, "lowest_mixture_of_other_formulas": [{"formula": "Cs3ReN3", "space_group": "P2_1/c", "share_of_atoms": 0.538, "formation_energy_eV_per_atom": -0.488, "structure_is_by_analogy": true}, {"formula": "Cs2ReN3", "space_group": "Cmce", "share_of_atoms": 0.462, "formation_energy_eV_per_atom": -0.523, "structure_is_by_analogy": true}], "energy_above_that_mixture_meV_per_atom": 41}, "structure": {"cell": {"a": 11.991, "b": 6.611, "c": 16.515, "beta": 99.47}, "sites": [["Cs", "4e", 0, -0.0213, 0.25], ["Cs", "8f", 0.0606, 0.2371, 0.9779], ["Cs", "8f", 0.1637, 0.5799, 0.6956], ["Re", "8f", 0.2237, 0.3251, 0.4215], ["N", "8f", 0.0853, 0.3404, 0.3649], ["N", "8f", 0.1754, 0.0835, 0.6365], ["N", "8f", 0.262, 0.0596, 0.469]], "relaxed_in": "r²SCAN+rVV10", "before_relaxation": {"source": "a guess, made by putting other elements into another crystal's structure, and relaxing or resizing it with learned potentials", "space_group": "C2/c", "cell": {"a": 11.793, "b": 7.639, "c": 15.879, "beta": 100.71}, "sites": [["Cs", "4e", 0, 0.0947, 0.25], ["Cs", "8f", 0.0618, 0.2358, 0.9912], ["Cs", "8f", 0.1524, 0.4514, 0.7117], ["Re", "8f", 0.225, 0.3524, 0.427], ["N", "8f", 0.0847, 0.4187, 0.3779], ["N", "8f", 0.1707, 0.0743, 0.6324], ["N", "8f", 0.2349, 0.1013, 0.4502]]}}, "notes_on_the_results": {"notes": ["DFT reaches this structure both by itself and after a learned potential has taken the relaxation's first steps. No distortion of lower symmetry was looked for, except any that an order of spins or orbitals brings, so the crystal may be unstable against one.", "The hull is built from a list of measured and predicted phases of these elements, in the same method. Most of those were relaxed by a learned potential and then loosely by DFT, which in a few left the potential's cell as it was. Unlike the crystal, the competing phases and elements weren't searched for opposed orders of spins that no one atom holds, which could lower some of them.", "The crystal's relaxation moved far from the starting structure.", "Through its 4 N, Re shares an edge with 1 Re. That count leaves out Cs.", "Each spin is spread over several atoms or lies between them. The spin density's absolute value adds up to 1.28 μB per formula unit, and the moments within atomic spheres, without their signs, to 0.44. The state that counts as parallel spins has a net moment of 1.00 μB per formula unit.", "Where a spin is spread over several atoms, as here, the gap in r²SCAN+rVV10 was typically about half of HSE06's in our tests."]}, "run_times": {"relaxation_and_ground_state": ["The learned potential PET-MAD, first guess at the structure, which DFT may not use (26 atoms): 21 s on 4 vCPUs (AMD EPYC).", "Our DFT code, r²SCAN+rVV10 single point, 17 runs: from 8 s (26 atoms, 24 k-points, light settings) to 56 s (26 atoms, 72 k-points, spin-polarised) on 16 vCPUs (Intel Xeon), summing to 7.5 min.", "Our DFT code, r²SCAN+rVV10 relaxation, 6 runs (26 atoms): from 16 s (16 k-points, spin-polarised, 2 steps) to 89 s (30 k-points, spin-polarised, 12 steps) on 16 vCPUs (Intel Xeon), summing to 3.8 min.", "Our DFT code, r²SCAN+rVV10 single point, 23 runs (spin-polarised, light settings): from 17 s (26 atoms, 9 k-points) to 2.5 min (52 atoms, 9 k-points) on 4 vCPUs (Intel Xeon), summing to 24 min.", "Our DFT code, r²SCAN+rVV10 single point, 7 runs (52 atoms, 36 k-points, spin-polarised): 63 s to 3.6 min each on 16 vCPUs (Intel Xeon), summing to 13 min.", "Our DFT code, r²SCAN+rVV10 single point with band energies, 3 runs (52 atoms, spin-polarised): from 2.9 min (36 k-points, bands at 29 k-points) to 5.1 min (36 k-points, bands at 82 k-points) on 16 vCPUs (Intel Xeon), summing to 12 min.", "Our DFT code, r²SCAN+rVV10+SOC single point with band energies (52 atoms, 12 k-points, bands at 12 k-points): 70 min on 16 vCPUs (Intel Xeon).", "Together these used 30 vCPU-hours."]}}